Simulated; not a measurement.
{"formula": "Sr2NiZn6", "space_group": "P-3m1", "property": "relaxed structure and formation energy", "method": {"name": "r²SCAN", "program": "dft", "known_error": "On alloys and other crystals with few anions or none in our tests, it missed measured formation enthalpies by 0.05 eV per atom and volumes by 1.5% on average. Its competing phases and elements may have used any of our builds. Put on one zero, their energies agreed within 0.13 meV per atom in nine of ten, but about one magnetic run in fifty ended in another state."}, "notes": ["A learned potential took the relaxation's first steps, and DFT finished it. No distortion of lower symmetry was looked for, except any that an order of spins or orbitals brings, so the crystal may be unstable against one.", "The hull is built from a list of measured and predicted phases of these elements, in the same method. Most of those were relaxed by a learned potential and then loosely by DFT, which in a few left the potential's cell as it was.", "In our tests the cohesive energies of 22 transition metals missed by 0.4 eV per atom on average, and a compound carries its elements' errors in proportion.", "The states at the Fermi level are averaged over about 0.1 eV.", "The formation energy is relative to fcc Sr (ferromagnetic in r²SCAN, unlike the real metal; the moments lower that metal by about 8 meV per Sr atom), ferromagnetic fcc Ni and hcp Zn.", "Our list of phases has no other structure of this formula, so none was compared."], "values": {"formation_energy_eV_per_atom": -0.142, "energy_above_hull_meV_per_atom": 116, "cohesive_energy_eV_per_atom": 2.04, "band_gap_eV": 0.0, "states_at_fermi_level_per_eV_per_atom": 0.44, "unenhanced_sommerfeld_coefficient_mJ_per_K2_per_mol_of_atoms": 1.05, "density_g_per_cm3": 5.89, "volume_Å3_per_atom": 19.61, "magnetic_order": "none", "dimensions_of_bonding": 3, "is_polar": false, "nearest_neighbours_Å": {"Ni–Zn": 2.52, "Sr–Zn": 3.12}, "neighbours": {"Sr": "12 Zn (6 at 3.12, 3 at 3.30 and 3 at 3.46 Å) and 3 Ni at 3.55 Å", "Ni": "6 Zn at 2.52 Å and 6 Sr at 3.55 Å [icosahedron]", "Zn": "1 Ni at 2.52 Å, 6 Zn (2 at 2.62, 2 at 2.90 and 2 at 3.04 Å) and 4 Sr (2 at 3.12, 1 at 3.30 and 1 at 3.46 Å)"}, "shortest_distances_of_other_pairs_Å": {"Sr–Sr": 3.89}, "lowest_mixture_of_other_formulas": [{"formula": "SrZn5", "space_group": "Pnma", "share_of_atoms": 0.333, "formation_energy_eV_per_atom": -0.26, "structure_is_from": "the Materials Project"}, {"formula": "SrZn2", "space_group": "Imma", "share_of_atoms": 0.333, "formation_energy_eV_per_atom": -0.246, "structure_is_from": "the Materials Project"}, {"formula": "SrNi2Zn3", "space_group": "Cmcm", "share_of_atoms": 0.333, "formation_energy_eV_per_atom": -0.267, "structure_is_from": "OQMD"}], "energy_above_that_mixture_meV_per_atom": 116}, "structure": {"cell": {"a": 5.94, "c": 5.777}, "sites": [["Sr", "2d", "1/3", "2/3", 0.1582], ["Ni", "1a", 0, 0, 0], ["Zn", "6i", 0.1628, 0.8372, 0.6745]], "relaxed_in": "r²SCAN", "before_relaxation": {"source": "a calculated one from the Alexandria database", "space_group": "P-3m1", "cell": {"a": 6.095, "c": 5.722}, "sites": [["Sr", "2d", "1/3", "2/3", 0.1642], ["Ni", "1a", 0, 0, 0], ["Zn", "6i", 0.1651, 0.8349, 0.6766]]}}, "notes_on_the_results": {"notes": ["No lower state came from starting with parallel or opposed spins."]}, "run_times": {"relaxation_and_ground_state": ["The learned potential PET-OMat, first guess at the structure, which DFT may not use (9 atoms): 8 s on 4 vCPUs (AMD EPYC).", "r²SCAN single point, 7 runs (9 atoms): from 7 s (6×6×6 k-mesh, light settings) to 26 s (675 k-points) on 4 vCPUs, summing to 1.8 min.", "r²SCAN single point, 3 runs (18 atoms, spin-polarised, light settings): from 8 s to 19 s (both of those: 108 k-points) on 16 vCPUs, summing to 39 s.", "r²SCAN relaxation (9 atoms, 252 k-points, 5 steps): 9 s on 16 vCPUs (AMD EPYC).", "r²SCAN single point with band energies (9 atoms, 336 k-points, bands at 188 k-points): 12 s on 16 vCPUs (AMD EPYC).", "Together these used 24 vCPU-minutes."]}}